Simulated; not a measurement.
{"step": "CH3NCH2* → CH2NCH2* + H*", "face": "Pt(111)", "about": "Part of a network of reactions for the thermal atomic layer deposition of Pt on itself. The slab was cut from the crystal at rev-vdW-DF2's lattice (a = 3.954 Å), and is 6.8 Å thick, with its lowest 50% of atoms held. In rev-vdW-DF2's tests of this slab with Cl, CO and an adatom, a finer k-mesh than the energies' moved an energy of adsorption by up to 0.02 eV (1.5%), a wider cell (where the site was the same) by 0.03 eV (1.7%), and more held layers by 0.04 eV (2.7%), where the percentages are of those energies' mean size.", "method": "Plane-wave PAW DFT in our DFT code. rev-vdW-DF2 made the structures and vibrations, from starts that learned potentials proposed, and r²SCAN+rVV10, optB88-vdW and RPBE are single points on those structures. optB88-vdW is close kin to rev-vdW-DF2, so their agreement shows little, and RPBE has no dispersion, so it binds large fragments too weakly. A star marks what is adsorbed. Each fragment is alone in its cell on a clean face, where a film that grows is crowded and rough. Energies are electronic, with no zero-point energy unless they say so. The slab is Pt76, with its lowest 38 atoms held, in a cell of 1.29 nm² by 25 Å, with a dipole correction. Its k-mesh is 2×2 shifted for structures and 3×3 shifted for energies, which are extrapolated from a Gaussian smearing of 0.2 eV. Each energy had a search for lower electronic states. rev-vdW-DF2's also tested for a magnet, and the other methods have spin only where it found one. Wavenumbers are with the slab held still, so by the reduced mass the stretch of a bond to one of its atoms is too low, by up to about half where that atom is much the lighter. Reactants and products are each at their lowest found, and apart, from runs that aren't among those timed here. Free molecules and solids were relaxed in rev-vdW-DF2 too, in cells and meshes of their own, and each method has one cutoff for them and the slab. Atoms count as bonded within 1.22 times the sum of their covalent radii plus 0.1 Å, and hollows of different stacking aren't told apart.", "search": "The learned potential PET-MAD began 18 scans and 40 guesses with the bonds half made, and refined the lowest, which it also tried at 24 other places. Another learned potential climbed from 32 copies of the lowest tops. DFT tried 1 of the lowest paths, and a lower one may exist. Moves between sites and conformers are taken to be faster than the step. One calculator jumped between all these structures, which is the likely cause of any warning on its trajectory's energy.", "known_errors": ["Against 15 barriers of small molecules on Ru, Rh, Ir and NiAl, derived from measurements (three are those of functionals that match molecular beams, one of them RPBE), the mean absolute error was 0.41 eV (46% of the mean size) in rev-vdW-DF2, 0.50 (55%) in r²SCAN+rVV10, 0.35 (39%) in optB88-vdW and 0.16 (18%) in RPBE. On average rev-vdW-DF2 put the 7 from the gas 0.56 eV (77%) too low, the 5 splittings on the surface 0.29 eV (31%) too low and the 3 recombinations 0.28 eV (22%) too high. In rev-vdW-DF2, 29 differences between them of over 0.2 eV (0.87 on average) were 58% off, and 86% had the right sign. So rev-vdW-DF2 missed our pass mark (0.2 eV and 25%, with differences under 50% off and 85% right in sign). RPBE met it. Trends between faces are barely tested. No measured case had a halogen, a precursor or a large ligand, or was on Mo or a silicide.", "A random 162 steps were searched again on PET-MAD alone, about three times as hard and from another seed. In rev-vdW-DF2 its top was over 0.1 eV lower (about 14% of a typical barrier) in 24, and that much higher in 11. Only 10 of the lower ones were converged saddles that lead to the products, and those were at most 0.5 eV lower.", "As a test of the program alone, VASP made r²SCAN+rVV10 single points on the same structures for 1099 steps of smaller fragments without spin. Its barriers differed from our DFT code's by a mean 0.004 eV (0.6% of their mean size), and by at most 0.03."], "outcome": "The top is a saddle that was converged on DFT's forces, with a negative curvature along its mode. DFT relaxations from its two sides gave the structures before and after it. Those could stop at 0.05 eV/Å, so either may be a shelf and no true minimum.", "top_above_the_reactants_eV": {"rev-vdW-DF2": 0.73, "r²SCAN+rVV10": 0.77, "optB88-vdW": 0.74, "RPBE": 0.74, "range": "0.04 eV, 5% of their mean size (0.04 eV without RPBE)"}, "top_above_the_free_molecule_eV": {"rev-vdW-DF2": -0.9, "r²SCAN+rVV10": -1.22, "optB88-vdW": -0.81, "RPBE": 0.28, "range": "1.50 eV, 187% of their mean size (0.41 eV without RPBE)", "signs": "differ, but only by RPBE's"}, "reaction_energy_eV": {"rev-vdW-DF2": 0.02, "r²SCAN+rVV10": -0.05, "optB88-vdW": 0.09, "RPBE": 0.12, "range": "0.17 eV, of values near zero (0.14 eV without RPBE)", "signs": "differ"}, "rates": {"about": "By transition-state theory, at kT/h over the highest in free energy of the top and the two sides, with no tunnelling, diffusion or count of equivalent paths. Where two fragments meet, a constant is per site, and is to be multiplied by both coverages. The adsorbate's atoms vibrate harmonically on a rigid slab, with imaginary modes and those under 50 cm⁻¹ raised to that, which understates the entropy of what is loosely bound.", "°C": [200, 300, 400], "forward": {"rev-vdW-DF2_zero_point_change_to_the_top_eV": -0.16, "rev-vdW-DF2_prefactor_over_the_top_at_300_°C_per_s": "8.1e+12", "log10_rate_constant_per_s": {"rev-vdW-DF2": [6.7, 7.9, 8.7], "r²SCAN+rVV10": [6.3, 7.5, 8.4], "optB88-vdW": [6.6, 7.8, 8.6], "RPBE": [6.6, 7.8, 8.6], "range": [0.4, 0.4, 0.3], "range_without_RPBE": [0.4, 0.4, 0.3]}}, "backward": {"rev-vdW-DF2_zero_point_change_to_the_top_eV": 0.01, "rev-vdW-DF2_prefactor_over_the_top_at_300_°C_per_s": "1.0e+13", "log10_rate_constant_per_s": {"rev-vdW-DF2": [5.3, 6.7, 7.7], "r²SCAN+rVV10": [4.1, 5.7, 6.8], "optB88-vdW": [5.9, 7.2, 8.1], "RPBE": [6.2, 7.4, 8.3], "range": [2.1, 1.7, 1.5], "range_without_RPBE": [1.8, 1.5, 1.3]}}, "from_the_gas": {"about": "Of an ideal gas that is trapped at every collision, and then either leaves or takes this step, on 15 sites a nm².", "collisions_per_site_and_s_at_10_Pa": [12000.0, 11000.0, 10000.0], "log10_chance_per_collision": {"rev-vdW-DF2": [0.0, 0.0, 0.0], "r²SCAN+rVV10": [0.0, 0.0, 0.0], "optB88-vdW": [0.0, 0.0, 0.0], "RPBE": [-7.7, -7.2, -6.8], "range": [7.7, 7.2, 6.8], "range_without_RPBE": [0.0, 0.0, 0.0]}}}, "in_rev-vdW-DF2": {"apart": {"CH3NCH2*": "C to 1 Pt; N to 2 Pt", "CH2NCH2*": "C to 1 Pt (×2); N to 1 Pt", "H*": "H to 3 Pt"}, "along_the_path": {"before": {"eV_against_the_top_on_the_structures_mesh": -0.29, "parting_C5–H6_Å": 1.11, "bonded": "C to 1 Pt; N to 1 Pt"}, "top": {"eV_against_the_top_on_the_structures_mesh": 0.0, "parting_C5–H6_Å": 1.56, "bonded": "C to 1 Pt; N to 1 Pt; H to 1 Pt"}, "after": {"eV_against_the_top_on_the_structures_mesh": -0.5, "parting_C5–H6_Å": 3.49, "bonded": "C to 1 Pt; N to 1 Pt; H to 1 Pt"}}, "at_the_top": {"bonds_to_the_slab_Å": {"C1–Pt(s)": [2.09], "N4–Pt(s)": [2.07], "H6–Pt(s)": [1.66]}, "own_bonds_Å": {"C1–H2": 1.1, "C1–H3": 1.1, "C1–N4": 1.43, "N4–C5": 1.34, "C5–H7": 1.1, "C5–H8": 1.09}, "bader_charge_e": 0.04, "bader_charges_e": {"C1": 0.27, "H2": 0.04, "H3": 0.06, "N4": -0.99, "C5": 0.49, "H6": 0.0, "H7": 0.07, "H8": 0.09}, "work_function_eV": {"clean": 5.95, "with_it": 5.15}, "d_band_centre_of_the_bonded_atoms_when_clean_eV": -2.18, "largest_move_of_a_slab_atom_Å": 0.16, "wavenumbers_cm-1": "724i 135 167 211 312 417 458 537 601 722 846 919 976 1069 1093 1192 1307 1400 1445 1609 2929 2980 3007 3109", "structure_Å": "C1 0.00 0.00 2.09; H2 0.36 -0.81 2.74; H3 0.45 0.97 2.34; N4 -1.43 0.09 2.06; C5 -2.10 -0.91 2.64; H6 -1.88 -2.14 1.70; H7 -1.63 -1.41 3.50; H8 -3.19 -0.88 2.60; Pt(s) 0.56 -0.45 0.13; Pt(s) -2.03 0.62 0.15; Pt(s) -1.77 -2.26 0.05"}}, "notes": ["No barrier was sought between the gas and its adsorbed state."], "run_times": ["a search for a fragment's poses with the learned potential PET-MAD (84 atoms): 636 s on 16 vCPUs (Intel Xeon).", "a search for a step's saddles with the learned potential PET-MAD (84 atoms): 915 s on 16 vCPUs (Intel Xeon).", "rev-vdW-DF2 search for a saddle and its ends in our DFT code, with the learned potential PET-MAD choosing the steps (84 atoms): 694 s on 16 vCPUs (Intel Xeon).", "rev-vdW-DF2 relaxation of a slab in our DFT code (76 atoms): 85 s on 16 vCPUs (Intel Xeon).", "rev-vdW-DF2 single point on a slab in our DFT code, with a search for lower electronic states, 3 runs (76 to 84 atoms): 26 to 810 s each on 16 vCPUs (AMD EPYC, Intel Xeon).", "r²SCAN+rVV10 single point on a slab in our DFT code, with a search for lower electronic states, 2 runs (76 to 84 atoms): 201 to 268 s each on 16 vCPUs (AMD EPYC).", "optB88-vdW single point on a slab in our DFT code, with a search for lower electronic states, 2 runs (76 to 84 atoms): 76 to 106 s each on 16 vCPUs (AMD EPYC).", "RPBE single point on a slab in our DFT code, with a search for lower electronic states, 2 runs (76 to 84 atoms): 88 to 134 s each on 16 vCPUs (Intel Xeon).", "searches for saddles and their ends with a learned potential, and not DFT (84 atoms): 17 s on one shared H100.", "rev-vdW-DF2 force constants of an adsorbate by finite differences in our DFT code, 2 runs (84 atoms): 642 to 669 s each on 16 vCPUs (AMD EPYC, Intel Xeon)."]}